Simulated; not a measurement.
{"formula": "K2CrAs2", "space_group": "Ibam", "property": "magnetic ground state among collinear orders", "method": {"name": "r²SCAN+rVV10", "program": "dft", "known_error": "On metals of V to Ni other than oxides and halides in our tests, it told rightly whether a magnet has a net moment or is an antiferromagnet in 82 of 96, made strong magnets' net moments 14% too large on average, and gave moments to 13 of 22 that have no magnetic order. Its competing phases and elements may have used any of our builds. Put on one zero, their energies agreed within 0.13 meV per atom in nine of ten, but about one magnetic run in fifty ended in another state."}, "notes": ["The moments are spins alone, and a site's is that within a sphere whose radius is about 0.4 of its atom's shortest bond.", "The polarisation is averaged over about 0.1 eV.", "r²SCAN puts the magnetic metals Cr, Fe and Co too low in energy beside many of their compounds, so one that has been made can seem unstable, most of all where that element is among its competing phases.", "r²SCAN+rVV10 can give a metal moments that are too large, or that the real one lacks, and can choose the wrong order."], "caution": "Some of these results are doubtful; see the notes after them.", "values": {"magnetic_order": "ferromagnetic", "kind_of_order_is_decided_in_this_method": false, "net_moment_μB_per_formula_unit": 2.0, "magnetisation_T": 0.16, "site_moments_μB": {"Cr": 2.63, "As": -0.23}, "spin_polarisation_at_fermi_level_percent": 100, "whole_band_gap_of_the_insulating_spin_eV": 1.77, "list_of_orders": [{"order": "parallel spins", "energy_meV_per_magnetic_atom": 0}, {"order": "spins opposed in none of the Cr–Cr pairs at 3.16 Å, half at 7.04 Å and 1/4 at 7.49 Å", "energy_meV_per_magnetic_atom": 4.4}, {"order": "spins opposed in none of the Cr–Cr pairs at 3.16 Å, none at 7.04 Å and all at 7.49 Å", "energy_meV_per_magnetic_atom": 5.1}, {"order": "spins opposed in none of the Cr–Cr pairs at 3.16 Å, all at 7.04 Å and half at 7.49 Å", "energy_meV_per_magnetic_atom": 7.9}, {"order": "spins opposed in all of the Cr–Cr pairs at 3.16 Å, none at 7.04 Å and all at 7.49 Å (1.4 to 2.4 μB on Cr)", "energy_meV_per_magnetic_atom": 212}]}, "structure": {"cell": {"a": 7.043, "b": 13.219, "c": 6.327}, "sites": [["K", "8j", 0.1579, 0.3498, 0], ["Cr", "4a", 0, 0, 0.25], ["As", "8j", 0.1806, 0.0975, 0]], "relaxed_in": "r²SCAN+rVV10", "starting_structure": "a calculated one from the Open Quantum Materials Database"}, "ground_state": {"method": "r²SCAN+rVV10", "program": "dft", "energy_above_hull_meV_per_atom": 43}, "notes_on_the_results": {"notes": ["By their coarse meshes of k-points, the list's energies can be several meV off.", "The magnetic order is undecided, since the lowest states are too close to rank with confidence. One of them has opposed spins and no net moment, and the values are for another.", "This is the lowest state found from ten collinear starts. The list's distances and energies, per Cr, are from rougher runs with fewer k-points, on the structure relaxed from parallel spins. With the full k-points, and relaxed only where that promised a gain, the best other state of short period (spins opposed in none of the pairs at 3.16 Å, none at 7.04 Å and all at 7.49 Å) lies 3.8 meV per Cr higher. An order that turns over less often, as with two layers up and two down, or unevenly, as with one spin in four, lies closer to parallel spins, at +3.2 meV per Cr with the full k-points, but isn't counted as the best other state. The list leaves out further states, from +59 up.", "It is a half-metal, with its gap in the minority spin."]}}